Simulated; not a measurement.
{"series": "The Si adatom on RuSi (CsCl type)", "what_changes": "the face", "about": "These values are gathered from the members' own records, and the series may have further members that aren't given here. A pair of members is compared in the methods that have both. The methods disagree on it if two put it in opposite orders, each by more than any stated margin, and it's otherwise too close to tell if one is within that margin. Signs are counted likewise. A percentage is null where the mean size is within the margin. Agreement between methods doesn't show that they're right.", "quantities": [{"quantity": "its migration barrier in the easiest direction, in eV", "methods_and_checks": ["Plane-wave DFT, on the structures of each member's meta-GGA, which began from a learned potential's search. PBEsol and RPBE are single points. A migration barrier is the highest saddle of the lowest route found on which the defect advances without end, over the lowest form that has the same atoms, which needn't lie on that route. The faces are bare and relaxed, and are ideal cuts unless a note says otherwise. A plane's energy here is the mean of an ideal cut's two sides, so a single face of another plane can be lower. This method missed its lab check. The main method differed from 11 measured barriers of a metal's own adatom, on faces of Al, Cu, Ir, Rh and W, by 22% on average (9 too high), and gave no value for 1 more. Our limit for passing is 20%. Vacancies, formation energies and compounds' faces are unchecked."], "members": [{"member": "(110)", "note": "Its cell has 80 sites.", "r²SCAN": 0.32, "PBEsol": 0.42, "RPBE": 0.29}, {"member": "(111)", "note": "Its cell has 99 sites. In r²SCAN the Si adatom on (111) forms for under 0.15 eV, so in equilibrium this face wouldn't stay as it was cut.", "r²SCAN": 0.9, "PBEsol": 1.01, "RPBE": 0.86}, {"member": "(210)", "note": "Its cell has 84 sites. In r²SCAN the Ru vacancy on (210) forms for under 0.15 eV, so in equilibrium this face wouldn't stay as it was cut. In r²SCAN the Si adatom on (210) forms for under 0.15 eV, so in equilibrium this face wouldn't stay as it was cut.", "r²SCAN": 0.71, "PBEsol": 0.91, "RPBE": 0.77}, {"member": "(211)", "note": "Its cell has 96 sites. In r²SCAN the Ru vacancy on (211) forms for under 0.15 eV, so in equilibrium this face wouldn't stay as it was cut. In r²SCAN the Si adatom on (211) forms for under 0.15 eV, so in equilibrium this face wouldn't stay as it was cut.", "r²SCAN": 1.17, "PBEsol": 1.16, "RPBE": 1.02}], "agreement": {"margin": 0.05, "all methods": {"on_each_member's_sign": {"agree": 4, "disagree": 0}, "on_each_pair's_order": {"agree": 6, "disagree": 0}}, "PBEsol against r²SCAN": {"on_each_member's_sign": {"agree": 4, "disagree": 0}, "on_each_pair's_order": {"agree": 6, "disagree": 0}, "mean_difference": 0.1, "mean_absolute_difference_as_percent_of_the_mean_size": 13.5, "mean_absolute_difference_in_changes_between_members_as_percent_of_their_mean_size": 23.4}, "RPBE against r²SCAN": {"on_each_member's_sign": {"agree": 4, "disagree": 0}, "on_each_pair's_order": {"agree": 6, "disagree": 0}, "mean_difference": -0.04, "mean_absolute_difference_as_percent_of_the_mean_size": 9.0, "mean_absolute_difference_in_changes_between_members_as_percent_of_their_mean_size": 23.4}}}]}